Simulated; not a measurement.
{"formula": "ZnGaAlTe4", "space_group": "I-4", "property": "surface energy and band edges", "of": {"face": "(1 0 3)", "terminations": ["Te, with Al at 0.45 Å beneath it as cut", "Te, with Zn at 0.44 Å beneath it as cut"]}, "method": {"name": "r²SCAN+rVV10 on a slab", "program": "dft"}, "notes": ["The cut breaks 3.1 Ga–Te (2.63 Å), 1.6 Al–Te (2.63 Å) and 1.6 Zn–Te (2.65 Å) bonds per nm², for the two new faces together.", "The slab's two sides differ, so its energy and stress are their means, and any pair of numbers is in the order of the terminations.", "The slab is bare and stoichiometric. A learned potential (PET-OMat) chose its cut.", "The values leave out spin–orbit coupling.", "The remaining notes are on the crystal's structure and ground state.", "The gap in r²SCAN+rVV10 is typically 20 to 30% too narrow, by our tests.", "With spin–orbit coupling a gap in r²SCAN+rVV10 is usually too narrow, so it needn't be nearer the real one than the gap without."], "caution": "Some of these results are doubtful; see the notes after them.", "values": {"mean_surface_energy_J_per_m2": null, "ionisation_energy_eV": null, "electron_affinity_eV": null}, "structure": {"cell": {"a": 5.985, "c": 11.837}, "sites": [["Zn", "2a", 0, 0, 0], ["Ga", "2c", 0, 0.5, 0.25], ["Al", "2b", 0, 0, 0.5], ["Te", "8g", 0.2341, 0.263, 0.6328]], "relaxed_in": "r²SCAN+rVV10", "starting_structure": "a calculated one from the Open Quantum Materials Database", "slab": {"atoms": 42, "thickness_A": 19.8, "surface_cell": {"a": 5.99, "b": 11.16, "gamma": 105.6}}}, "ground_state": {"method": "r²SCAN+rVV10", "program": "dft", "energy_above_hull_meV_per_atom": 1, "magnetic_order": "none"}, "notes_on_the_results": {"notes": ["As cut, the slab has an electric field inside, from a polar cut or from charge that passes between its sides, and it wasn't relaxed. Another termination of this face needn't have one. Such a field tilts a slab's levels, and makes its energy depend on its thickness. So its figures are unreliable, and none is given as a value."], "on_the_method": {"known_error": "None applies, since it gives no value."}}, "run_times": {"this_property": ["The learned potential PET-OMat, first guess at the structure, which DFT may not use (7 atoms): 7 s on 4 vCPUs (AMD EPYC).", "The learned potential PET-OMat, screening and relaxations of candidate slabs, 4 runs (at most 128 atoms): from 59 s (1 face) to 4.0 min (14 faces) on 16 vCPUs (AMD EPYC), summing to 7.2 min.", "r²SCAN+rVV10 single point, 31 runs: from 10 s (56 atoms, 2 k-points, cell with vacuum) to 5.4 min (42 atoms, 50 k-points, cell with vacuum) on 16 vCPUs, summing to 44 min.", "r²SCAN+rVV10 single point, 5 runs: from 16 s (7 atoms, 60 k-points) to 31 s (7 atoms, 80 k-points) on 4 vCPUs (Intel Xeon), summing to 1.8 min.", "r²SCAN+rVV10 relaxation in a fixed cell, 6 runs (cell with vacuum): from 49 s (56 atoms, 6 k-points, 6 steps) to 4.2 min (84 atoms, 6 k-points, 6 steps) on 16 vCPUs, summing to 14 min.", "r²SCAN+rVV10 single point with band energies, 3 runs (cell with vacuum): from 2.0 min (84 atoms, 6 k-points, bands at 14 k-points) to 7.4 min (84 atoms, 6 k-points, bands at 17 k-points) on 16 vCPUs, summing to 13 min.", "r²SCAN+rVV10 single point with band energies, 2 runs (7 atoms, bands at 1 k-point): 9 s (32 k-points) and 10 s (75 k-points) on 4 vCPUs (Intel Xeon).", "HSE06 single point with band energies (7 atoms, 75 k-points, bands at 4 k-points): 24 s on 16 vCPUs (Intel Xeon).", "HSE06 single point, 3 runs (cell with vacuum): from 2.2 min (56 atoms, 2 k-points) to 7.0 min (56 atoms, 4 k-points) on 16 vCPUs, summing to 12 min.", "Together these used 24 vCPU-hours.", "These runs were for 9 cuts of its faces together."]}}